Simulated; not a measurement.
{"formula": "FeSe", "space_group": "P4/nmm", "property": "relaxed structure and ground state", "method": {"name": "vdW-DF2", "program": "VASP 6.6.1", "in_general": "The crystal is relaxed with density functional theory in VASP, a plane-wave PAW code, using vdW-DF2, a nonlocal van der Waals functional, with spin. DFT starts from a learned potential's guess (PET-MAD or PET-OMat) where that lies near the starting structure, and from the starting structure too where the guess goes far. A few collinear magnetic orders are tried wherever a moment survives, and the relaxation keeps the starting symmetry unless such an order lowers it. All this is at 0 K, for perfectly ordered crystals, without zero-point energy, spin–orbit coupling or a Hubbard U. VASP gives the energies, forces and stresses, and our own optimiser moves the atoms and the cell, with the stress corrected for the finite cutoff.", "caveats": ["This functional's exchange is a GGA's, which makes a magnetic insulator's gap far too narrow, or closes it. In our test rev-vdW-DF2 gave NiCl₂ 1.0 eV, where HSE06 gave 4.2.", "The ground state's runs didn't search the filling of the open d or f shell, so a state of lower energy, perhaps with a gap, may have been missed."]}, "notes": ["This functional's exchange is a GGA's, which makes a magnetic insulator's gap far too narrow, or closes it. In our test rev-vdW-DF2 gave NiCl₂ 1.0 eV, where HSE06 gave 4.2."], "values": {"volume_Å3_per_atom": 22.38, "density_g_per_cm3": 5.0, "formation_energy_eV_per_atom": -0.282, "band_gap_eV": 0.0, "magnetic_order": "antiferromagnetic", "net_spin_moment_μB_per_formula_unit": 0.0, "largest_atomic_spin_moment_μB": 2.41}, "structure": {"origin_choice": 2, "cell": {"a": 3.888, "c": 5.923}, "sites": [["Fe", "2a", 0.75, 0.25, 0], ["Se", "2c", 0.25, 0.25, 0.2537]], "relaxed_in": "vdW-DF2", "starting_structure": "a measured one from the Crystallography Open Database", "before_relaxation": {"space_group": "P4/nmm", "origin_choice": 2, "cell": {"a": 3.774, "c": 5.522}, "sites": [["Fe", "2a", 0.75, 0.25, 0], ["Se", "2c", 0.25, 0.25, 0.2653]]}}, "measured": ["Measured at 295 K: a = 3.774 Å and c = 5.522 Å (Greenfield et al., Chemistry of Materials, 2014; COD 4002152). The relaxed volume is 13.8% larger. In the measured cell, the relaxed fractional coordinates put every atom within 0.07 Å of its measured place."], "notes_on_the_results": {"notes": ["Relaxed FeSe: space group P4/nmm, 4 atoms in the primitive cell, 22.38 Å³ per atom, 5.00 g/cm³", "Neighbours: Fe has 4 Se at 2.46 Å and 4 Fe at 2.75 Å [FeSe₄ tetrahedron, angles 105 to 112°]. Se has 4 Fe at 2.46 Å.", "The strongest bonds, judged by their lengths, form layers, and the shortest contact between those is Se–Se at 4.01 Å.", "DFT ends in this structure both from the starting structure and from a learned potential's guess.", "Formation energy: −0.282 eV per atom, from ferromagnetic bcc Fe (space group Im-3m) and trigonal Se (space group P3_121).", "Magnetism: antiferromagnetic, with no net moment. Spins are opposed in 3/4 of the Fe–Fe pairs at 2.75 Å and in half at 3.89 Å. The moments within atomic spheres, whose radii are about 0.4 of each atom's shortest bond and so grow with it, are Fe ±2.41 μB.", "This is the lowest state found from 32 collinear starts. On one structure close to the final one, rougher runs with fewer k-points give the states these energies in meV per Fe, by the share of Fe–Fe pairs that are opposed: this order (3/4 at 2.75 Å, half at 3.89 Å and half at 5.92 Å), −301; half at 2.75 Å, all at 3.89 Å and all at 5.92 Å, −295; half at 2.75 Å, all at 3.89 Å and none at 5.92 Å, −295; all at 2.75 Å, none at 3.89 Å and none at 5.92 Å, −243; parallel, 0. With each relaxed and with the full k-points, this state lies 189 meV per Fe below parallel spins. The list leaves out further states, from −243 up.", "Parallel spins gain 5.6 meV per Fe when they are relaxed from the opposed order's symmetrised structure and larger moments. That shifts atoms by up to 0.13 Å, and the gain includes any tilts or other moves that come with it. The comparison of the orders is with that state.", "This order strains the crystal by up to 1.0% and shifts atoms by up to 0.02 Å, which is averaged out in the structure above.", "Band gap (vdW-DF2): none, or under 0.05 eV, as the valence and conduction bands touch or nearly do. They are at most 0.01 eV apart, and the search goes no further. The density of states at the Fermi level, averaged over about 0.1 eV, is 0.10 per eV per atom."]}, "run_times": {"this_calculation": ["VASP, vdW-DF2 single point, 35 runs (light settings): from 18 s (4 atoms, 294 k-points) to 7.7 min (8 atoms, 128 k-points, spin-polarised) on 16 vCPUs, summing to 64 min.", "VASP, vdW-DF2 single point, 6 runs (16 atoms, spin-polarised, light settings): from 2.2 min (72 k-points) to 13 min (96 k-points) on 32 vCPUs, summing to 33 min.", "The learned potential PET-OMat, finite-difference Hessian to precondition DFT's relaxation, 18 runs: from 8 s to 11 s (both of those: 4 atoms) on 4 vCPUs (Intel Xeon), summing to 2.5 min.", "VASP, vdW-DF2 relaxation, 16 runs (spin-polarised): from 2.0 min (4 atoms, 96 k-points, 5 steps) to 30 min (8 atoms, 128 k-points, 10 steps) on 16 vCPUs, summing to 2.3 h.", "VASP, vdW-DF2 relaxation, 2 runs (16 atoms, spin-polarised): 20 min (64 k-points, 7 steps) and 29 min (144 k-points, 5 steps) on 32 vCPUs (AMD EPYC).", "VASP, vdW-DF2 single point with band energies (16 atoms, 144 k-points, bands at 153 k-points, spin-polarised): 18 min on 32 vCPUs (AMD EPYC).", "Together these used 108 vCPU-hours."]}}